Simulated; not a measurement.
{"formula": "Mg0.25Zn0.75SiN2", "space_group": "Pna2_1", "property": "random alloy", "of": {"alloy": "Mg1-xZnxSiN2", "x": 0.75}, "method": {"name": "r²SCAN on a special quasirandom cell of 128 atoms, at 0 K and without the entropy of mixing; the gap is HSE06's without spin–orbit coupling, self-consistent on one k-point, plus what a dense mesh adds in the end members, and with degenerate band edges averaged", "program": "The DFT code, and icet 4.0 for the arrangement", "known_error": "In our tests on crystals other than halides to which it gave 4 to 6 eV, HSE06 missed 14 measured band gaps by 0.4 eV on average, nearly always too narrow, and 28 edges of absorption by as much, either way; in 15 alloys, mostly of tetrahedral semiconductors, its bowing was 0.2 eV off on average."}, "notes": ["The distances are means over each shared site's 4 nearest atoms.", "The formation energy is relative to hcp Zn, hcp Mg, diamond Si and N₂ molecules.", "Coordinates of k are in the reciprocal axes of the conventional cell."], "values": {"band_gap_eV": 4.97, "band_gap_with_spin_orbit_eV": 4.97, "gap_type": "indirect", "valence_top_at": "zone-boundary point k = (0, 0.5, 0.5)", "conduction_bottom_at": "Γ", "least_direct_gap_eV": 5.41, "bowing_at_this_x_eV": 0.3, "end_members_gaps_in_this_structure_eV": {"MgSiN2": 5.53, "ZnSiN2": 4.85}, "mixing_energy_meV_per_atom": -0.7, "interaction_parameter_eV_per_shared_site": -0.015, "formation_energy_eV_per_atom": -1.068, "density_g_per_cm3": 4.46, "volume_Å3_per_atom": 10.35, "volume_above_vegards_law_percent": 0.0, "mean_nearest_neighbour_distances_Å": {"Mg–N": 2.07, "Zn–N": 2.05}}, "structure": {"cell": {"a": 5.244, "b": 6.3, "c": 5.014}, "sites": [[{"Mg": 0.25, "Zn": 0.75}, "4a", 0.0834, 0.124, 0], ["Si", "4a", 0.0719, 0.6252, 0.0035], ["N", "4a", 0.0542, 0.5979, 0.3496], ["N", "4a", 0.1084, 0.153, 0.4094]], "relaxed_in": "r²SCAN", "starting_structure": "one between the relaxed MgSiN2 and ZnSiN2, both begun in the structure of MgSiN2, which is a calculated one from the Materials Project"}, "ground_state": {"method": "r²SCAN", "program": "dft", "energy_above_hull_meV_per_atom": 0}, "notes_on_the_results": {"notes": ["The structure is the supercell's average, in MgSiN2's symmetry, and the atoms lie up to 0.06 Å from its sites. A learned potential took the relaxation's first steps, and DFT finished it."]}, "run_times": {"this_property": ["r²SCAN single point, 2 runs (16 atoms): 9 s (72 k-points, spin-polarised) and 10 s (240 k-points) on 4 vCPUs (AMD EPYC).", "r²SCAN relaxation (16 atoms, 72 k-points, 5 steps): 9 s on 4 vCPUs (AMD EPYC).", "r²SCAN single point with band energies (16 atoms, 72 k-points, bands at 93 k-points): 6 s on 16 vCPUs (AMD EPYC).", "r²SCAN single point with band energies (16 atoms, 72 k-points, bands at 15 k-points): 9 s on 4 vCPUs (AMD EPYC).", "The learned potential PET-MAD, first guess at the structure, which DFT may not use (16 atoms): 13 s on 4 vCPUs (Intel Xeon).", "r²SCAN single point, 4 runs (16 atoms): from 10 s (240 k-points) to 17 s (72 k-points, spin-polarised) on 4 vCPUs (AMD EPYC), summing to 59 s.", "r²SCAN relaxation (16 atoms, 72 k-points, 4 steps): 9 s on 4 vCPUs (AMD EPYC).", "r²SCAN relaxation (128 atoms, 2×2×2 k-mesh, 4 steps): 51 s on 16 vCPUs (AMD EPYC).", "r²SCAN single point with band energies, 2 runs: 8 s (16 atoms, 72 k-points, bands at 93 k-points) and 16 s (128 atoms, 1 k-point, bands at 3 k-points) on 16 vCPUs (AMD EPYC).", "r²SCAN single point with band energies, 5 runs (16 atoms): from 7 s (8 k-points, bands at 4 k-points) to 15 s (72 k-points, bands at 25 k-points) on 4 vCPUs (AMD EPYC), summing to 56 s.", "The learned potential PET-MAD, relaxations of the shaken end members, with the choice of their supercell (128 atoms): 40 s on 4 vCPUs (Intel Xeon).", "HSE06 single point with band energies, 4 runs (16 atoms, bands at 4 k-points): from 12 s (36 k-points) to 17 s (8 k-points) on 16 vCPUs (AMD EPYC), summing to 59 s.", "icet and the learned potential PET-MAD, search for a special quasirandom structure, and its relaxation to start DFT from (128 atoms): 52 s on 4 vCPUs (AMD EPYC).", "r²SCAN+SOC single point with band energies, 2 runs (16 atoms, 8 k-points, bands at 4 k-points): 17 to 18 s each on 4 vCPUs (AMD EPYC).", "HSE06 single point with unfolded bands (128 atoms, 1 k-point, bands at 3 k-points): 15 min on 16 vCPUs (AMD EPYC).", "Together these used 5.1 vCPU-hours.", "Its runs, timed or not, include those on its pure end members."]}}